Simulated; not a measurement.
{"formula": "In2VBr4", "space_group": "Pbam", "property": "Bader charges", "method": {"name": "r²SCAN+U+rVV10 (U = 1 eV on V), with Bader's analysis of the density", "program": "our DFT code", "known_error": "In our tests on over 100 crystals, our DFT code's and VASP's mean charges of an element differed by 0.01 e in the median, and by about 0.3 e at most, in perchlorates, where our DFT code's match a calculation with all the electrons."}, "notes": ["A Bader charge is not an oxidation state: in a salt it's usually smaller, and in an alloy it also counts how the atoms share the space.", "Our own script averages the atoms' charges, and gives any maximum of the density on a bond between two like atoms of a non-metal or metalloid to those atoms.", "The remaining notes are on the crystal's structure and ground state.", "In our tests on five chlorides and bromides, the gap in r²SCAN with a U was up to 1.5 eV too narrow.", "r²SCAN+U+rVV10 can choose the wrong magnetic order, or give one to a crystal that really has none."], "caution": "The crystal's structure or ground state is in some doubt; see the notes after the results.", "values": {"mean_charges_e": {"In": 0.71, "V": 1.35, "Br": -0.69}, "mean_basin_volumes_Å3": {"In": 32.0, "V": 12.4, "Br": 32.7}}, "structure": {"cell": {"a": 8.9, "b": 11.84, "c": 3.951}, "sites": [["In", "4g", 0.0792, 0.3337, 0], ["V", "2b", 0, 0, 0.5], ["Br", "4g", 0.1734, 0.0775, 0], ["Br", "4h", 0.1441, 0.8064, 0.5]], "relaxed_in": "r²SCAN+U+rVV10 (U = 1 eV on V)", "starting_structure": "a calculated one from the Alexandria database"}, "ground_state": {"method": "r²SCAN+U+rVV10", "program": "our DFT code", "energy_above_hull_meV_per_atom": 23, "magnetic_order": "ferromagnetic", "kind_of_order_is_decided_in_this_method": false}, "notes_on_the_results": {"notes": ["The remaining notes are on the crystal's structure and ground state.", "The magnetic order is undecided, since the lowest states are too close to rank with confidence.", "The gap depends on the order: in r²SCAN+U+rVV10 and on the same k-points, another state, with opposed spins and no net moment, has a gap that is 0.16 eV wider."]}, "run_times": {"this_property": ["Our DFT code, r²SCAN+U+rVV10 single point with Bader charges (14 atoms, 112 k-points, spin-polarised): 59 s on 16 vCPUs (Intel Xeon)."]}}